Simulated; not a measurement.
{"formula": "C5H8CuO5", "space_group": "P2_1/c", "property": "magnetic ground state among collinear orders", "method": {"name": "r²SCAN+rVV10", "program": "dft", "known_error": "On insulators without a U in our tests, it told rightly whether a magnet has a net moment or is an antiferromagnet in 124 of 135, missed measured ordered moments by 0.4 μB on average, and gave an order to 9 of 22 that really have none. Its competing phases and elements may have used any of our builds. Put on one zero, their energies agreed within 0.13 meV per atom in nine of ten, but about one magnetic run in fifty ended in another state."}, "notes": ["The moments are spins alone, and a site's is that within a sphere whose radius is about 0.4 of its atom's shortest bond.", "A label such as O1 counts that element's sites, in the structure's order.", "r²SCAN binds monovalent Cu in oxides too weakly against divalent Cu and the metal, by about 0.1 eV for each Cu atom in our test against measurement. So it makes Cu₂O unstable against CuO and Cu, though the real one is stable.", "Without a U, the gap in r²SCAN+rVV10 of a compound with moments on an open d shell can be several times too narrow."], "caution": "Some of these results are doubtful; see the notes after them.", "values": {"magnetic_order": "ferromagnetic", "kind_of_order_is_decided_in_this_method": false, "net_moment_μB_per_formula_unit": 1.0, "magnetisation_T": 0.072, "site_moments_μB": {"Cu": 0.7, "O1": 0.07, "O4": 0.05, "O5": 0.05}, "list_of_orders": [{"order": "spins opposed in none of the Cu–Cu pairs at 4.73 Å, none at 5.04 Å and all at 5.99 Å", "energy_meV_per_magnetic_atom": 0.0}, {"order": "parallel spins", "energy_meV_per_magnetic_atom": 0}, {"order": "spins opposed in all of the Cu–Cu pairs at 4.73 Å, none at 5.04 Å and all at 5.99 Å", "energy_meV_per_magnetic_atom": 0.2}, {"order": "spins opposed in all of the Cu–Cu pairs at 4.73 Å, none at 5.04 Å and none at 5.99 Å", "energy_meV_per_magnetic_atom": 0.2}]}, "structure": {"cell": {"a": 8.591, "b": 8.476, "c": 9.25, "beta": 105.35}, "sites": [["Cu", "4e", 0.1683, 0.1326, 0.3745], ["H", "4e", 0.1467, 0.5802, 0.0712], ["H", "4e", 0.1856, 0.0952, 0.6392], ["H", "4e", 0.192, 0.6382, 0.395], ["H", "4e", 0.3265, 0.732, 0.0183], ["H", "4e", 0.4003, 0.5924, 0.4589], ["H", "4e", 0.4133, 0.5136, 0.8592], ["H", "4e", 0.444, 0.7013, 0.787], ["H", "4e", 0.4709, 0.0322, 0.7723], ["C", "4e", 0.1267, 0.6272, 0.6742], ["C", "4e", 0.2451, 0.1187, 0.0938], ["C", "4e", 0.2719, 0.5581, 0.6261], ["C", "4e", 0.2982, 0.6447, 0.4904], ["C", "4e", 0.4235, 0.5766, 0.759], ["O", "4e", 0.0725, 0.5553, 0.7709], ["O", "4e", 0.0681, 0.7445, 0.1182], ["O", "4e", 0.2031, 0.0199, 0.5645], ["O", "4e", 0.2104, 0.2071, 0.1916], ["O", "4e", 0.2628, 0.1703, 0.9718]], "relaxed_in": "r²SCAN+rVV10", "starting_structure": "a measured one from the Crystallography Open Database"}, "ground_state": {"method": "r²SCAN+rVV10", "program": "dft", "energy_above_hull_meV_per_atom": 131}, "notes_on_the_results": {"notes": ["By their coarse meshes of k-points, the list's energies can be several meV off.", "The lowest orders that were compared lie within 1 meV per magnetic atom of each other, so in this method the crystal would order only below about 10 K, if at all, unless other pairs of spins couple more strongly.", "The magnetic order is undecided, since the lowest states are too close to rank with confidence. One of them has opposed spins and no net moment, and the values are for another.", "This is the lowest state found from 14 collinear starts. The list's distances and energies, per Cu, are from rougher runs with fewer k-points, on the structure relaxed from parallel spins. In the rougher runs, an opposed order at +1.6 meV per Cu has a gap in r²SCAN+rVV10 that is 0.05 eV wider than parallel spins'. The list leaves out further states, from +0.8 up."]}}